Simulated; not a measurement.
{"formula": "CaUF6", "space_group": "Fm-3m", "property": "effective masses", "method": {"name": "r²SCAN+U without spin–orbit coupling or phonons, as the bare bands' conductivity masses, averaged over each edge's carriers at 300 K", "program": "The DFT code and BoltzTraP2 26.3.1"}, "notes": ["The distance to the next band is the least at one k-point, among the states within 0.1 eV of the edge.", "The masses are averaged over magnetic domains.", "A density-of-states mass is that of one band with both spins which would hold as many carriers.", "The moments are held in their order, which a real crystal may have lost at 300 K. Another order, even of nearly the same energy, can halve or double a heavy mass.", "Values are capped at 50 mₑ. A heavier mass is only rough, and the interpolation's noise can make it far too light.", "These masses can depend strongly on the U, and with the same U two codes differed by a quarter in one of our tests. Real carriers in such a crystal may hop as small polarons, which are left out.", "In reality an actinide's 5f bands are much changed by spin–orbit coupling and by correlation, which are left out, so the figures for any edge that is made of them are only a rough guide.", "The remaining notes are on the crystal's structure and ground state.", "The ground state's moments on uranium are the spins alone, without the orbital moments that spin–orbit coupling brings. The real moments on uranium, and their order, may be quite different, or they may vanish.", "An order of f orbitals can distort a crystal far more here than it really does.", "In our tests on UO₂, CeO₂ and CeF₃, the gap in r²SCAN+U was about 1 to 3 eV too narrow (against the measured gaps in Chen and Kaltsoyannis, J. Phys. Chem. C 126, 11426, 2022; Lukens et al., Chemical Science, 2023; and Itoh et al., Journal of Luminescence, 2009).", "With spin–orbit coupling a gap in r²SCAN+U is usually too narrow, so it needn't be nearer the real one than the gap without.", "r²SCAN+U can choose the wrong magnetic order, or give one to a crystal that really has none."], "caution": "Some of these results are doubtful; see the notes after them.", "structure": {"cell": {"a": 8.884}, "sites": [["Ca", "4a", 0, 0, 0], ["U", "4b", 0.5, 0.5, 0.5], ["F", "24e", 0.2536, 0, 0]], "relaxed_in": "r²SCAN+U (U = 1 eV on uranium)", "starting_structure": "a calculated one from the Alexandria database"}, "values": {"electron_mass_mₑ": "over 50", "electron_density_of_states_mass_mₑ": 24, "effective_density_of_conduction_states_at_300_K_per_cm3": 3e+21, "conduction_bottom_at": "L", "distance_to_the_next_conduction_band_of_its_spin_eV": 0.0, "distance_to_the_conduction_bottom_of_the_other_spin_eV": 0.63, "hole_mass_mₑ": "over 50", "hole_density_of_states_mass_mₑ": 21, "effective_density_of_valence_states_at_300_K_per_cm3": 2.4e+21, "valence_top_at": "L", "distance_to_the_next_valence_band_of_its_spin_eV": 0.22, "distance_to_the_valence_top_of_the_other_spin_eV": "over 3"}, "ground_state": {"method": "r²SCAN+U", "program": "dft", "energy_above_hull_meV_per_atom": 103, "magnetic_order": "ferromagnetic", "kind_of_order_is_decided_in_this_method": false}, "notes_on_the_results": {"notes": ["Electrons, whose edge lies at L: 54 mₑ in all directions. Their density-of-states mass, that of one band with both spins which would hold as many carriers as all their valleys do, is 24.1 mₑ. Two bands of one spin meet at the edge, to within 5 meV. The other spin's edge lies about 0.63 eV higher.", "Holes, whose edge lies at L: 210 mₑ in all directions. Their density-of-states mass, that of one band with both spins which would hold as many carriers as all their valleys do, is 21.2 mₑ. At the edge's own wavevector, the next band of its spin lies 0.27 eV lower. Among the states within 0.1 eV of the edge, that vertical distance falls to about 0.22 eV. The other spin's edge lies about 4.11 eV lower.", "The remaining notes are on the crystal's structure and ground state.", "The crystal lies 103 meV per atom above another structure of this formula, one from our own calculations in space group Pmn2_1.", "The magnetic order is undecided, since the lowest states are too close to rank with confidence.", "An order of the f orbitals strains the crystal by up to 1.9% and shifts atoms by up to 0.02 Å, which is averaged out in the structure that is given."], "on_the_method": {"known_error": "We have no test on magnets or on bands as narrow as its electrons' and holes', whose masses depend strongly on the functional and the U, and whose real carriers often hop as small polarons."}}, "run_times": {"this_property": ["r²SCAN+U single point with band energies, 2 runs (8 atoms, 6×6×6 k-mesh, spin-polarised): 34 s (bands at 44 k-points) and 34 s (bands at 28 k-points) on 4 vCPUs (Intel Xeon).", "r²SCAN+U single point with band energies, 2 runs (8 atoms, 6×6×6 k-mesh, bands at 320 k-points, spin-polarised): 13 to 27 s each on 16 vCPUs.", "BoltzTraP2, band interpolation and Boltzmann transport (8 atoms, 6 bands, 44 irreducible k-points): 4 s on 4 vCPUs (AMD EPYC).", "Together these used 15 vCPU-minutes."]}}